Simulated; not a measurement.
{"formula": "Ra3Y4O9", "space_group": "R32", "property": "relaxed structure and formation energy", "method": {"name": "r²SCAN", "program": "dft", "known_error": "On oxides and halides in our tests, it missed measured formation enthalpies by 0.07 eV per atom and volumes by 1% on average."}, "notes": ["A learned potential took the relaxation's first steps, and DFT finished it. No distortion of lower symmetry was looked for, except any that an order of spins or orbitals brings, so the crystal may be unstable against one.", "The values with spin–orbit coupling rest on a further run, with no atom moved. All the others leave it out.", "The hull is built from a list of measured and predicted phases of these elements, in the same method. Most of those were relaxed by a learned potential and then loosely by DFT, which in a few left the potential's cell as it was.", "In our tests the cohesive energies of 22 transition metals missed by 0.4 eV per atom on average, and a compound carries its elements' errors in proportion.", "A label such as Ra1 counts that element's sites, in the structure's order.", "The formation energy is relative to bcc Ra, hcp Y (ferromagnetic in r²SCAN, unlike the real metal; the moments lower that metal by about 40 meV per Y atom) and O₂ molecules.", "Our list of phases has no other structure of this formula, so none was compared.", "Nearly all the compounds of Ra from which the hull is built are copies of like elements' compounds, so a missing competing phase is likelier than usual.", "Radium has no stable isotope, so this crystal is radioactive.", "The gap in r²SCAN is typically 20 to 30% too narrow, by our tests."], "values": {"formation_energy_eV_per_atom": -3.401, "energy_above_hull_meV_per_atom": 0, "cohesive_energy_eV_per_atom": 6.3, "band_gap_eV": 3.58, "gap_is_direct": true, "least_direct_gap_eV": 3.58, "density_g_per_cm3": 6.97, "volume_Å3_per_atom": 17.52, "magnetic_order": "none", "formation_energy_with_spin_orbit_eV_per_atom": -3.401, "band_gap_with_spin_orbit_eV": 3.58, "least_direct_gap_with_spin_orbit_eV": 3.58, "dimensions_of_bonding": 3, "is_polar": false, "nearest_neighbours_Å": {"Y–O": 2.21, "Ra–O": 2.83}, "neighbours": {"Ra1": "12 O (3 at 2.83, 3 at 3.33 and 6 at 3.38 Å) [RaO₁₂ cuboctahedron]", "Ra2": "9 O (3 at 2.83, 3 at 2.94 and 3 at 3.36 Å)", "Y1": "6 O (3 at 2.21 and 3 at 2.41 Å) [YO₆ trigonal prism]", "Y2": "6 O (3 at 2.23 and 3 at 2.29 Å) [YO₆ octahedron, angles 81 to 95°]", "O1": "2 Y at 2.23 Å (167° apart) and 4 Ra (3 at 2.83 and 1 at 3.33 Å)", "O2": "3 Y (1 at 2.21, 1 at 2.29 and 1 at 2.41 Å) and 3 Ra (1 at 2.94, 1 at 3.36 and 1 at 3.38 Å)"}, "shortest_distances_of_other_pairs_Å": {"Y–Y": 3.19, "Ra–Y": 3.51}, "lowest_mixture_of_other_formulas": [{"formula": "RaY2O4", "space_group": "Pnma", "share_of_atoms": 0.875, "formation_energy_eV_per_atom": -3.504, "structure_is_by_analogy": true}, {"formula": "RaO", "space_group": "Fm-3m", "share_of_atoms": 0.125, "formation_energy_eV_per_atom": -2.527, "structure_is_by_analogy": true}], "energy_above_that_mixture_meV_per_atom": -19}, "structure": {"cell": {"a": 6.162, "c": 25.576}, "sites": [["Ra", "3a", 0, 0, 0], ["Ra", "6c", 0, 0, 0.4188], ["Y", "6c", 0, 0, 0.1571], ["Y", "6c", 0, 0, 0.2817], ["O", "9d", 0.5406, 0, 0], ["O", "18f", 0.0128, 0.4714, 0.4437]], "relaxed_in": "r²SCAN", "before_relaxation": {"source": "a guess, made by putting other elements into another crystal's structure, with its cell estimated from like compounds, by learned potentials and a fit to DFT's volumes", "space_group": "R32", "cell": {"a": 6.146, "c": 25.655}, "sites": [["Ra", "3a", 0, 0, 0], ["Ra", "6c", 0, 0, 0.4197], ["Y", "6c", 0, 0, 0.1576], ["Y", "6c", 0, 0, 0.2816], ["O", "9d", 0.5509, 0, 0], ["O", "18f", 0.0138, 0.4598, 0.4438]]}}, "notes_on_the_results": {"notes": ["Through its 12 O, Ra1 shares faces with 6 Ra and 8 Y, and corners with 6 Ra and 6 Y. Through its 9 O, Ra2 shares faces with 3 Ra and 4 Y, edges with 6 Y, and corners with 9 Ra. Through its 6 O, Y1 shares faces with 1 Ra and 1 Y, edges with 6 Ra and 3 Y, and corners with 3 Ra and 3 Y (Y–O–Y 166°). Through its 6 O, Y2 shares faces with 7 Ra and 1 Y, and corners with 6 Y (Y–O–Y 166 to 167°).", "The relaxed crystal is itself among the listed phases, one built by analogy with a form of Ba₃Y₄O₉.", "No moments survive from a start with parallel spins.", "The band gap is direct, at Γ."]}, "run_times": {"relaxation_and_ground_state": ["The learned potential PET-MAD, first guess at the structure, which DFT may not use (16 atoms): 10 s on 4 vCPUs (AMD EPYC).", "r²SCAN single point, 3 runs (16 atoms): from 8 s (25 k-points) to 38 s (196 k-points) on 4 vCPUs (Intel Xeon), summing to 81 s.", "r²SCAN relaxation (16 atoms, 32 k-points, 8 steps): 69 s on 4 vCPUs (AMD EPYC).", "r²SCAN single point with band energies, 2 runs (16 atoms, 32 k-points): 17 s (bands at 6 k-points) and 65 s (bands at 39 k-points) on 4 vCPUs.", "r²SCAN+SOC single point with band energies (16 atoms, 25 k-points, bands at 7 k-points): 40 s on 16 vCPUs (Intel Xeon).", "Together these used 27 vCPU-minutes."]}}